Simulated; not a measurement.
{"formula": "Ta3Mo2B6", "space_group": "Cmmm", "property": "electric field gradients and quadrupole couplings", "method": {"name": "r²SCAN", "program": "dft", "known_error": "In our tests on 74 crystals, 83 quadrupole couplings of various elements lay typically 10% from the measured ones, and within 25% four times in five, though small ones can be far off."}, "notes": ["The gradients are for atoms at rest. Vzz is the tensor's principal value of largest size. A coupling is the size of eQVzz/h, for the isotope's tabulated quadrupole moment Q (Stone, IAEA, INDC(NDS)-0833, 2021). A site's number counts its element's sites in the structure's order.", "Spin–orbit coupling is left out, which can move the gradients at and beside Ta. In our tests it moved some heavy elements' by next to nothing, and Bi's in Bi₂Se₃ by over half."], "caution": "Some of these results are doubtful; see the notes after them.", "structure": {"cell": {"a": 3.114, "b": 22.539, "c": 3.23}, "sites": [["Ta", "2a", 0, 0, 0], ["Ta", "4j", 0, 0.1937, 0.5], ["Mo", "4i", 0, 0.3855, 0], ["B", "4i", 0, 0.2726, 0], ["B", "4j", 0, 0.0824, 0.5], ["B", "4j", 0, 0.4601, 0.5]], "relaxed_in": "r²SCAN", "starting_structure": "a guess, made by putting other elements into another crystal's structure, and relaxing or resizing it with learned potentials"}, "values": {"sites": {"Ta1": {"Vzz_1e21_V_per_m2": 7.89, "asymmetry": 0.32, "isotope": "181Ta", "quadrupole_coupling_size_MHz": 605, "highest_NQR_line_MHz": 128}, "Ta2": {"Vzz_1e21_V_per_m2": 3.0, "asymmetry": 0.65, "isotope": "181Ta", "quadrupole_coupling_size_MHz": 230, "highest_NQR_line_MHz": 47.0}, "Mo": {"Vzz_1e21_V_per_m2": 4.42, "asymmetry": 0.17, "isotope": "95Mo", "quadrupole_coupling_size_MHz": 2.35, "highest_NQR_line_MHz": 0.702}, "B1": {"Vzz_1e21_V_per_m2": -0.4, "asymmetry": 0.02, "Vzz_axis": "along c", "isotope": "11B", "quadrupole_coupling_size_MHz": 0.39, "highest_NQR_line_MHz": 0.195}, "B2": {"Vzz_1e21_V_per_m2": 0.12, "asymmetry": 0.15, "Vzz_axis": "along a", "isotope": "11B", "quadrupole_coupling_size_MHz": 0.122, "highest_NQR_line_MHz": 0.061}, "B3": {"Vzz_1e21_V_per_m2": -0.07, "asymmetry": 0.78, "Vzz_axis": "along c", "isotope": "11B", "quadrupole_coupling_size_MHz": 0.07, "highest_NQR_line_MHz": 0.038}}}, "ground_state": {"method": "r²SCAN", "program": "dft", "energy_above_hull_meV_per_atom": 8, "magnetic_order": "none"}, "notes_on_the_results": {"notes": ["By Löwdin's projections, B1's p orbital along the axis of Vzz holds 0.94 electrons, and the two across it 0.86 each on average; B2's p orbital along the axis of Vzz holds 0.82 electrons, and the two across it 0.90 each on average; B3's p orbital along the axis of Vzz holds 0.92 electrons, and the two across it 0.85 each on average. These counts move charge from anions to cations, so they compare only between sites with like neighbours, and to about 0.03 electron. In our tests an imbalance of under 0.2 electron followed the gradient poorly.", "At Ta1, Ta2 and Mo, a coarser mesh of k-points may change the gradient by up to a quarter, or by 0.04 × 10²¹ V/m² where it is small."]}, "run_times": {"this_property": ["r²SCAN single point with electric field gradients, 2 runs (11 atoms): 9 s (960 k-points) and 11 s (1,600 k-points) on 16 vCPUs (AMD EPYC).", "r²SCAN single point (11 atoms, 960 k-points): 9 s on 16 vCPUs (AMD EPYC).", "Together these used 7.7 vCPU-minutes."]}}